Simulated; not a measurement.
{"material": "A free film of monoclinic (P2₁/c) ZrO2 with (110) faces, 8 layers of cations thick, at its crystal's own lattice, with 1 × (HCl taken up) on each face of the cell", "series": ["A free film of monoclinic (P2₁/c) ZrO2 with (110) faces, 8 layers of cations thick, at its crystal's own lattice, with both faces ended alike. What changes is the ending.", "A free film of a compound in the phase monoclinic (P2₁/c) with (110) faces, 8 layers of cations thick, at its crystal's own lattice, with 1 × (HCl taken up) on each face of the cell. What changes is the compound.", "A free film of ZrO2 with faces that come from the fluorite cube's {110}, 8 layers of cations thick, at its crystal's own lattice, with 1 × (HCl taken up) on each face of the cell. What changes is the phase and its face.", "A free film of monoclinic (P2₁/c) ZrO2 with (110) faces, 8 layers of cations thick, at its crystal's own lattice, with n × (HCl taken up) on each face of the cell. What changes is the number n."], "method": "Plane-wave PAW DFT in VASP 6.6.1, with static nuclei and a 600 eV cutoff, on a neutral periodic film of Zr16O32Cl2H2 with 14 Å of vacuum and a dipole correction. It was cut from the crystal's r²SCAN+rVV10 structure (indexed on a cell of 5.130, 5.234 and 5.291 Å at 90.0°, 99.1° and 90.0°), with a face of 5.291 × 7.328 Å at 96.4°. Energies are on a 2×1 k-mesh that is shifted off Γ. Levels are on a 2×2 one with Γ, which can miss a band's edge, and so are HSE06's energies, as differences from r²SCAN+rVV10's. One-shot HSE06 is HSE06's energy and levels on r²SCAN+rVV10's orbitals, without self-consistency. There is no vibrational energy, substrate or electrode. The learned potential PET-MAD, with an electrostatic term of ours, relaxed 423 arrangements of a face on 1 cut of the crystal, with the inside held, and then 37 whole films. It also relaxed 3 starts made from the forms that like films take at another thickness or strain, in a smaller cell or in a like compound. With steps from PET-MAD, r²SCAN+rVV10 relaxed 1 structure. No larger cell was searched, and no other phase unless this film or a like one fell into it. Every atom was free, with no symmetry. The other functionals' values are single points on that structure and on its crystal's. By our own marks, a film keeps its phase if at most a twentieth of its middle layers' bonds break, as few are new, and as vectors they lie within 0.42 Å of the crystal's on average. A bond that moves by over 1.2 Å counts as broken.", "known_errors": ["We have no measured energy for this sort of ending.", "The crystals' ionisation energies in HSE06, one-shot or self-consistent, against 9 from photoemission on oxides and GaN: 7% off on average (our mark is 10%), and 3 are too large in size; the changes between them are 71% off (mark 50%), and 24 of 27 go the right way. This missed our marks.", "A search with twice the effort, from another seed, found a lower form, by over 0.02 J/m², in 3 of 34 films with an ending or moved ions that keep their phase. The largest gain was 0.09 J/m², or 8% of their mean surface energy.", "The records give the forms so found, but a film with no such start may have missed as much.", "With hydrogen on the faces, the levels depend on which of several nearly tied arrangements is lowest. In 33 of our first 94 watered films with several forms, those within 0.1 eV of each other differed by over 0.5 eV in the vacuum's step, and by up to 1.9 eV, or 30% of an ionisation energy.", "In PBEsol, Quantum ESPRESSO's energies for each area differ from VASP's by 1.1% on average, in 82 of our bare films.", "On average over the 319 of our bare ZrO2 films that had both, one-shot HSE06 differs from self-consistent HSE06 by 0.2% in the energy for each area, +0.05 eV (+0.6%) in the ionisation energy and +0.12 eV (+2.4%) in the gap."], "thickness_at_the_crystal's_density_nm": 1.46, "r²SCAN+rVV10_phase": "Of the 78 bonds that its middle has as cut, it has broken 0, and it has made 0 new. As vectors they lie 0.06 Å from the crystal's. The coordination there is 6.7. So it keeps its phase.", "energies": {"about": "The film's energy over that of its crystal and the gases, for the area of its two faces, so it's their mean. The cell takes up 2 HCl, as free molecules at 0 K.", "surface_energy_J_per_m2": {"r²SCAN+rVV10": 0.708, "r²SCAN": 0.553, "PBEsol": 0.5, "LDA": 0.57, "one-shot HSE06": 0.471, "spread_as_percent_of_the_main_value": 33}, "the_compound's_usual_phase": "monoclinic (P2₁/c)", "the_film's_energy_over_that_phase's_crystal_and_the_gases_meV_per_cation": {"r²SCAN+rVV10": 212.8, "r²SCAN": 166.3, "PBEsol": 150.3, "LDA": 171.4, "one-shot HSE06": 141.7}, "coverage": "2.59 × (HCl taken up) per nm²", "energy_of_the_change_from_the_bare_film_eV": {"for": "each (HCl taken up)", "r²SCAN+rVV10": -2.414, "r²SCAN": -2.258, "PBEsol": -2.1, "LDA": -2.389, "one-shot HSE06": -2.168, "methods_agree_on_the_sign": "yes"}}, "r²SCAN+rVV10_stress": {"about": "The film's stress beyond its crystal's, as the mean of its two faces. It's positive where a face would shrink, and x is along the cell's first axis.", "surface_stress_N_per_m": {"xx": -1.36, "yy": 0.38, "xy": -0.1}}, "levels_eV": {"the_top's_vacuum_over_the_bottom's": {"r²SCAN+rVV10": 0.0, "r²SCAN": 0.0, "PBEsol": 0.0, "LDA": 0.0}, "about_the_edges": "Against the vacuum beside each face. The film's own edges are its last filled and first empty levels, wherever in the film they lie. The crystal's edges are those of the bulk, placed by the mean potential at the middle layers' cations, so they leave out surface states and confinement.", "the_film's_own_edges": {"r²SCAN+rVV10": {"top": {"ionisation_energy": 8.0, "electron_affinity": 3.86}, "bottom": {"ionisation_energy": 8.0, "electron_affinity": 3.87}, "gap": 4.14}, "one-shot HSE06": {"top": {"ionisation_energy": 8.72, "electron_affinity": 3.42}, "bottom": {"ionisation_energy": 8.72, "electron_affinity": 3.42}, "gap": 5.3}}, "the_crystal's_edges": {"r²SCAN+rVV10": {"top": {"ionisation_energy": 8.14, "electron_affinity": 4.0}, "bottom": {"ionisation_energy": 8.14, "electron_affinity": 4.0}, "gap": 4.15}, "one-shot HSE06": {"top": {"ionisation_energy": 8.87, "electron_affinity": 3.56}, "bottom": {"ionisation_energy": 8.87, "electron_affinity": 3.56}, "gap": 5.31}}, "change_in_the_crystal's_ionisation_energy_from_the_bare_film_as_the_faces'_mean": {"r²SCAN+rVV10": 2.06, "one-shot HSE06": 2.06, "methods_agree_on_the_sign": "yes"}}, "r²SCAN+rVV10_structure": {"about": "Coordinations are Hoppe's effective ones, with their weighted bond lengths. An anion's charge is Bader's, with its hydrogens'. A face's anions are those down to 1.2 Å under its outer layer of cations.", "space_group_within_0.05_A": "P-1", "its_cut_leaves_two_like_faces": true, "the_crystal": {"coordination": 6.7, "bond_A": 2.143, "bader_charge_e": 2.67, "anions": ["4 O on 3 cations at 2.10 Å, -1.31 e", "4 O on 4 cations at 2.21 Å, -1.36 e"]}, "layers_of_cations_from_the_top": {"coordination": [5.9, 6.7, 6.7, 6.7, 6.7, 6.7, 6.7, 5.9], "bond_A": [2.137, 2.144, 2.137, 2.142, 2.142, 2.137, 2.144, 2.137], "bader_charge_e": [2.62, 2.68, 2.67, 2.67, 2.67, 2.67, 2.68, 2.62]}, "spacings_between_them_A": [1.383, 2.201, 1.481, 2.154, 1.481, 2.201, 1.382], "their_changes_from_the_crystal's_percent": [-9.0, 3.8, -2.6, 1.6, -2.6, 3.9, -9.1], "each_face's_anions_and_any_foreign_ones_inside": {"top": ["1 Cl on 1 cation at 2.46 Å, -0.69 e", "4 O on 3 cations at 2.10 Å, -1.30 e", "1 OH on 2 cations at 2.16 Å, -0.69 e"], "bottom": ["1 Cl on 1 cation at 2.46 Å, -0.69 e", "4 O on 3 cations at 2.10 Å, -1.30 e", "1 OH on 2 cations at 2.16 Å, -0.69 e"]}, "cell_A": [[5.291, 0.0, 0.0], [-0.814, 7.283, 0.0], [0.0, 0.0, 30.9]], "fractional_positions": {"Cl": "0.2425 0.1904 0.7739; 0.8025 0.6114 0.2261", "H": "0.5204 0.0013 0.7332; 0.5269 0.8002 0.2668", "O": "0.5176 0.9140 0.7096; 0.3772 0.5242 0.7089; 0.9015 0.5307 0.7089; 0.0367 0.0019 0.6910; 0.7474 0.2420 0.6685; 0.2679 0.3185 0.6455; 0.9032 0.7277 0.6406; 0.4064 0.7405 0.6400; 0.4805 0.0350 0.5949; 0.9788 0.0437 0.5941; 0.6207 0.4344 0.5910; 0.1361 0.5253 0.5701; 0.8309 0.7623 0.5478; 0.3440 0.8536 0.5271; 0.9873 0.2433 0.5244; 0.4887 0.2515 0.5221; 0.5575 0.5509 0.4778; 0.0588 0.5590 0.4755; 0.7022 0.9487 0.4728; 0.2153 0.0400 0.4522; 0.9104 0.2770 0.4298; 0.4258 0.3677 0.4090; 0.0677 0.7586 0.4059; 0.5659 0.7672 0.4050; 0.6401 0.0617 0.3599; 0.1433 0.0745 0.3593; 0.7784 0.4840 0.3544; 0.2990 0.5602 0.3315; 0.0102 0.8004 0.3089; 0.1450 0.2716 0.2910; 0.6693 0.2779 0.2910; 0.5292 0.8879 0.2904", "Zr": "0.0940 0.2960 0.7038; 0.1680 0.7462 0.6936; 0.6212 0.4956 0.6585; 0.7157 0.9741 0.6495; 0.1737 0.8002 0.5854; 0.2626 0.2733 0.5801; 0.7084 0.0152 0.5376; 0.7909 0.4870 0.5320; 0.2552 0.3154 0.4679; 0.3378 0.7872 0.4623; 0.7837 0.5291 0.4198; 0.8726 0.0019 0.4146; 0.3309 0.8283 0.3505; 0.4254 0.3067 0.3414; 0.8785 0.0559 0.3063; 0.9526 0.5062 0.2961"}}, "run_times": ["a crystal's r²SCAN+rVV10 relaxation in VASP, with steps from PET-MAD (12 atoms): 274 s on 16 vCPUs (AMD EPYC).", "a search of the faces with the learned potential PET-MAD, 5 runs (48 to 52 atoms): 105 to 233 s each on 16 vCPUs (AMD EPYC, Intel Xeon).", "a film's r²SCAN+rVV10 relaxation in VASP, with steps from PET-MAD, 2 runs (48 to 52 atoms): 593 to 899 s each on 16 vCPUs (AMD EPYC, Intel Xeon).", "relaxations with the learned potential PET-MAD, 3 runs (48 to 52 atoms): 30 to 53 s each on 8 vCPUs (AMD EPYC).", "a film's single points in VASP, in r²SCAN+rVV10, r²SCAN, PBEsol and the LDA, with Bader's charges by critic2, 2 runs (48 to 52 atoms): 848 to 1,426 s each on 16 vCPUs (AMD EPYC, Intel Xeon).", "a film's one-shot HSE06 single point in VASP, after one in r²SCAN+rVV10, 2 runs (48 to 52 atoms): 578 to 1,054 s each on 16 vCPUs (AMD EPYC, Intel Xeon).", "a crystal's single points in VASP, in r²SCAN+rVV10, r²SCAN, PBEsol and the LDA, with Bader's charges by critic2 (12 atoms): 163 s on 8 vCPUs (Intel Xeon).", "a crystal's one-shot HSE06 single point in VASP, after one in r²SCAN+rVV10, 2 runs (12 atoms): 160 to 197 s each on 8 vCPUs (AMD EPYC, Intel Xeon).", "a crystal's single points in VASP, in r²SCAN+rVV10, r²SCAN, PBEsol and the LDA, with Bader's charges by critic2 (12 atoms): 179 s on 16 vCPUs (AMD EPYC).", "a film's HSE06 single point in VASP, after one in r²SCAN+rVV10 (48 atoms): 4,874 s on 32 vCPUs (AMD EPYC).", "a crystal's HSE06 single point in VASP, after one in r²SCAN+rVV10 (12 atoms): 1,028 s on 32 vCPUs (AMD EPYC).", "a molecule's r²SCAN+rVV10 relaxation in VASP, and its single points in the other functionals (2 atoms): 239 s on 16 vCPUs (AMD EPYC)."]}